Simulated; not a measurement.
{"formula": "Ni4Nb2O9", "space_group": "Pbcn", "property": "infrared spectrum", "method": {"name": "r²SCAN+U (U = 2.4 eV on Ni), from the harmonic vibrations at Γ and the Born charges, with those charges from Berry phases, and with the electronic permittivity in HSE06", "program": "dft", "known_error": "In our tests of r²SCAN on 200 measured infrared and Raman lines of 41 crystals, half of the frequencies were within 1.6% and nine in ten within 7%, soft ones worst, but no intensity was compared with a measurement; none of those tests was on a magnet."}, "notes": ["In our tests HSE06's electronic permittivity was 5% below the measured one in MnO, and 7 to 25% below PBEsol+U's in four oxides.", "By symmetry, the optical modes are 22Ag + 23B1g + 22B2g + 23B3g, seen in Raman spectra alone; 22B1u + 21B2u + 22B3u, seen in infrared spectra alone; and 22Au, seen in neither.", "Only a few kinds of bond are examined in naming a mode's motion, so it may also stretch others.", "The lines are at their harmonic, transverse frequencies. Stability away from Γ wasn't calculated. Intensities are areas, averaged over directions and for a mole of the formula as it's written. A relative one has the largest as 100, and is null where symmetry forbids the line. Brackets give the direction of the field that is absorbed. Only the main shares of the kinetic energy are given.", "The remaining notes are on the crystal's structure and ground state.", "In our tests on oxides of divalent Mn or Ni, the gap in r²SCAN with a U was mostly too narrow, by up to 1.8 eV.", "r²SCAN+U can choose the wrong magnetic order, or give one to a crystal that really has none."], "values": {"infrared_active_lines": 65, "strongest_line_cm-1": 639, "its_intensity_km_per_mol": 1696, "total_intensity_km_per_mol": 13824, "highest_polar_longitudinal_frequency_cm-1": 868, "lines": [{"frequency_cm-1": 72, "symmetry": "B1u (∥ c)", "relative_intensity": 0, "raman_active": false, "kinetic_energy": "Ni 42%, Nb 40%, O 18%"}, {"frequency_cm-1": 80, "symmetry": "B1g", "relative_intensity": null, "raman_active": true, "kinetic_energy": "Ni 41%, Nb 36%, O 23%"}, {"frequency_cm-1": 83, "symmetry": "Ag", "relative_intensity": null, "raman_active": true, "kinetic_energy": "Ni 40%, Nb 36%, O 25%"}, {"frequency_cm-1": 84, "symmetry": "Au", "relative_intensity": null, "raman_active": false, "kinetic_energy": "Ni 47%, Nb 30%, O 22%"}, {"frequency_cm-1": 107, "symmetry": "B3u (∥ a)", "relative_intensity": 0, "raman_active": false, "kinetic_energy": "Ni 43%, Nb 40%, O 16%"}, {"frequency_cm-1": 114, "symmetry": "B3g", "relative_intensity": null, "raman_active": true, "kinetic_energy": "Ni 62%, Nb 21%, O 17%"}, {"frequency_cm-1": 125, "symmetry": "B3u (∥ a)", "relative_intensity": 0, "raman_active": false, "kinetic_energy": "Nb 58%, Ni 28%"}, {"frequency_cm-1": 125, "symmetry": "B3g", "relative_intensity": null, "raman_active": true, "kinetic_energy": "Nb 46%, Ni 39%, O 15%"}, {"frequency_cm-1": 126, "symmetry": "Au", "relative_intensity": null, "raman_active": false, "kinetic_energy": "Nb 57%, Ni 25%, O 19%"}, {"frequency_cm-1": 129, "symmetry": "Ag", "relative_intensity": null, "raman_active": true, "kinetic_energy": "Ni 48%, Nb 33%, O 19%"}, {"frequency_cm-1": 136, "symmetry": "B2u (∥ b)", "relative_intensity": 0, "raman_active": false, "kinetic_energy": "Ni 55%, Nb 36%"}, {"frequency_cm-1": 136, "symmetry": "B3g", "relative_intensity": null, "raman_active": true, "kinetic_energy": "Ni 51%, Nb 30%, O 19%"}, {"frequency_cm-1": 137, "symmetry": "B1g", "relative_intensity": null, "raman_active": true, "kinetic_energy": "Nb 62%, Ni 21%, O 16%"}, {"frequency_cm-1": 139, "symmetry": "Ag", "relative_intensity": null, "raman_active": true, "kinetic_energy": "Ni 71%, Nb 17%"}, {"frequency_cm-1": 140, "symmetry": "B2g", "relative_intensity": null, "raman_active": true, "kinetic_energy": "Nb 55%, Ni 27%, O 18%"}, {"frequency_cm-1": 146, "symmetry": "B2u (∥ b)", "relative_intensity": 1, "raman_active": false, "kinetic_energy": "Ni 76%"}, {"frequency_cm-1": 148, "symmetry": "B1g", "relative_intensity": null, "raman_active": true, "kinetic_energy": "Ni 52%, Nb 37%"}, {"frequency_cm-1": 150, "symmetry": "Au", "relative_intensity": null, "raman_active": false, "kinetic_energy": "Ni 85%"}, {"frequency_cm-1": 151, "symmetry": "B1u (∥ c)", "relative_intensity": 2, "raman_active": false, "kinetic_energy": "Ni 60%, Nb 25%"}, {"frequency_cm-1": 153, "symmetry": "B2g", "relative_intensity": null, "raman_active": true, "kinetic_energy": "Nb 50%, O 27%, Ni 23%"}, {"frequency_cm-1": 154, "symmetry": "B3u (∥ a)", "relative_intensity": 0, "raman_active": false, "kinetic_energy": "Ni 71%, O 22%"}, {"frequency_cm-1": 159, "symmetry": "Ag", "relative_intensity": null, "raman_active": true, "kinetic_energy": "Ni 61%, Nb 28%"}, {"frequency_cm-1": 159, "symmetry": "B1g", "relative_intensity": null, "raman_active": true, "kinetic_energy": "Ni 49%, Nb 35%, O 15%"}, {"frequency_cm-1": 161, "symmetry": "B1u (∥ c)", "relative_intensity": 2, "raman_active": false, "kinetic_energy": "Ni 79%, O 17%"}, {"frequency_cm-1": 162, "symmetry": "B3g", "relative_intensity": null, "raman_active": true, "kinetic_energy": "Nb 44%, Ni 35%, O 21%"}, {"frequency_cm-1": 162, "symmetry": "B2g", "relative_intensity": null, "raman_active": true, "kinetic_energy": "Ni 86%"}, {"frequency_cm-1": 169, "symmetry": "B2u (∥ b)", "relative_intensity": 0, "raman_active": false, "kinetic_energy": "Ni 79%, O 18%"}, {"frequency_cm-1": 169, "symmetry": "B3u (∥ a)", "relative_intensity": 2, "raman_active": false, "kinetic_energy": "Ni 55%, Nb 33%"}, {"frequency_cm-1": 173, "symmetry": "B3g", "relative_intensity": null, "raman_active": true, "kinetic_energy": "Ni 66%, Nb 18%, O 16%"}, {"frequency_cm-1": 180, "symmetry": "B2g", "relative_intensity": null, "raman_active": true, "kinetic_energy": "Ni 65%, Nb 28%"}, {"frequency_cm-1": 182, "symmetry": "B2u (∥ b)", "relative_intensity": 0, "raman_active": false, "kinetic_energy": "Ni 46%, O 35%, Nb 19%"}, {"frequency_cm-1": 184, "symmetry": "B1u (∥ c)", "relative_intensity": 2, "raman_active": false, "kinetic_energy": "Ni 77%, Nb 16%"}, {"frequency_cm-1": 190, "symmetry": "B3g", "relative_intensity": null, "raman_active": true, "kinetic_energy": "Ni 61%, Nb 23%, O 16%"}, {"frequency_cm-1": 191, "symmetry": "Au", "relative_intensity": null, "raman_active": false, "kinetic_energy": "Ni 66%, Nb 27%"}, {"frequency_cm-1": 198, "symmetry": "B1u (∥ c)", "relative_intensity": 2, "raman_active": false, "kinetic_energy": "Nb 41%, Ni 37%, O 23%"}, {"frequency_cm-1": 203, "symmetry": "B1g", "relative_intensity": null, "raman_active": true, "kinetic_energy": "Ni 73%, O 18%"}, {"frequency_cm-1": 205, "symmetry": "Ag", "relative_intensity": null, "raman_active": true, "kinetic_energy": "Ni 81%"}, {"frequency_cm-1": 209, "symmetry": "Au", "relative_intensity": null, "raman_active": false, "kinetic_energy": "Ni 64%, Nb 30%"}, {"frequency_cm-1": 212, "symmetry": "B3u (∥ a)", "relative_intensity": 0, "raman_active": false, "kinetic_energy": "Ni 73%, O 21%"}, {"frequency_cm-1": 212, "symmetry": "B1g", "relative_intensity": null, "raman_active": true, "kinetic_energy": "Ni 80%, O 19%"}, {"frequency_cm-1": 212, "symmetry": "Ag", "relative_intensity": null, "raman_active": true, "kinetic_energy": "O 52%, Ni 47%"}, {"frequency_cm-1": 215, "symmetry": "Au", "relative_intensity": null, "raman_active": false, "kinetic_energy": "Ni 69%, O 20%"}, {"frequency_cm-1": 215, "symmetry": "B3g", "relative_intensity": null, "raman_active": true, "kinetic_energy": "Ni 50%, O 38%"}, {"frequency_cm-1": 217, "symmetry": "B2g", "relative_intensity": null, "raman_active": true, "kinetic_energy": "Ni 58%, O 33%"}, {"frequency_cm-1": 218, "symmetry": "B1u (∥ c)", "relative_intensity": 9, "raman_active": false, "kinetic_energy": "Nb 41%, Ni 35%, O 24%"}, {"frequency_cm-1": 219, "symmetry": "B2u (∥ b)", "relative_intensity": 4, "raman_active": false, "kinetic_energy": "Ni 51%, Nb 36%"}, {"frequency_cm-1": 221, "symmetry": "B3g", "relative_intensity": null, "raman_active": true, "kinetic_energy": "Ni 62%, O 23%, Nb 15%"}, {"frequency_cm-1": 224, "symmetry": "B2g", "relative_intensity": null, "raman_active": true, "kinetic_energy": "Ni 85%"}, {"frequency_cm-1": 224, "symmetry": "B1u (∥ c)", "relative_intensity": 4, "raman_active": false, "kinetic_energy": "Ni 62%, Nb 25%"}, {"frequency_cm-1": 234, "symmetry": "B3g", "relative_intensity": null, "raman_active": true, "kinetic_energy": "Ni 58%, Nb 29%"}, {"frequency_cm-1": 234, "symmetry": "B1g", "relative_intensity": null, "raman_active": true, "kinetic_energy": "O 47%, Ni 40%"}, {"frequency_cm-1": 237, "symmetry": "B2u (∥ b)", "relative_intensity": 0, "raman_active": false, "kinetic_energy": "Ni 83%"}, {"frequency_cm-1": 239, "symmetry": "B2g", "relative_intensity": null, "raman_active": true, "kinetic_energy": "Ni 76%, O 21%"}, {"frequency_cm-1": 245, "symmetry": "B1u (∥ c)", "relative_intensity": 0, "raman_active": false, "kinetic_energy": "O 41%, Ni 40%, Nb 19%"}, {"frequency_cm-1": 246, "symmetry": "Ag", "relative_intensity": null, "raman_active": true, "kinetic_energy": "Ni 80%"}, {"frequency_cm-1": 249, "symmetry": "B1g", "relative_intensity": null, "raman_active": true, "kinetic_energy": "Ni 58%, O 23%, Nb 19%"}, {"frequency_cm-1": 257, "symmetry": "B3u (∥ a)", "relative_intensity": 2, "raman_active": false, "kinetic_energy": "Ni 67%, O 25%"}, {"frequency_cm-1": 258, "symmetry": "B3u (∥ a)", "relative_intensity": 10, "raman_active": false, "kinetic_energy": "O 60%, Ni 38%"}, {"frequency_cm-1": 259, "symmetry": "Au", "relative_intensity": null, "raman_active": false, "kinetic_energy": "Ni 60%, O 33%"}, {"frequency_cm-1": 263, "symmetry": "B3u (∥ a)", "relative_intensity": 0, "raman_active": false, "kinetic_energy": "Nb 41%, Ni 39%, O 20%"}, {"frequency_cm-1": 266, "symmetry": "Ag", "relative_intensity": null, "raman_active": true, "kinetic_energy": "Ni 55%, Nb 36%"}, {"frequency_cm-1": 269, "symmetry": "B1u (∥ c)", "relative_intensity": 72, "raman_active": false, "kinetic_energy": "O 58%, Ni 38%"}, {"frequency_cm-1": 269, "symmetry": "B3u (∥ a)", "relative_intensity": 3, "raman_active": false, "kinetic_energy": "O 52%, Ni 37%"}, {"frequency_cm-1": 270, "symmetry": "Au", "relative_intensity": null, "raman_active": false, "kinetic_energy": "O 51%, Ni 38%"}, {"frequency_cm-1": 271, "symmetry": "B1g", "relative_intensity": null, "raman_active": true, "kinetic_energy": "Ni 45%, O 42%"}, {"frequency_cm-1": 271, "symmetry": "B2g", "relative_intensity": null, "raman_active": true, "kinetic_energy": "O 51%, Ni 33%, Nb 16%"}, {"frequency_cm-1": 277, "symmetry": "B2u (∥ b)", "relative_intensity": 0, "raman_active": false, "kinetic_energy": "Ni 47%, Nb 44%"}, {"frequency_cm-1": 278, "symmetry": "B1g", "relative_intensity": null, "raman_active": true, "kinetic_energy": "Ni 60%, Nb 21%, O 20%"}, {"frequency_cm-1": 284, "symmetry": "B2u (∥ b)", "relative_intensity": 16, "raman_active": false, "kinetic_energy": "O 76%"}, {"frequency_cm-1": 288, "symmetry": "Au", "relative_intensity": null, "raman_active": false, "kinetic_energy": "O 82%, Ni 17%"}, {"frequency_cm-1": 289, "symmetry": "B3g", "relative_intensity": null, "raman_active": true, "kinetic_energy": "O 94%"}, {"frequency_cm-1": 293, "symmetry": "Au", "relative_intensity": null, "raman_active": false, "kinetic_energy": "Nb 42%, O 31%, Ni 27%"}, {"frequency_cm-1": 295, "symmetry": "B2g", "relative_intensity": null, "raman_active": true, "kinetic_energy": "O 49%, Ni 35%, Nb 16%"}, {"frequency_cm-1": 296, "symmetry": "B1u (∥ c)", "relative_intensity": 3, "raman_active": false, "kinetic_energy": "O 80%, Ni 16%"}, {"frequency_cm-1": 299, "symmetry": "B2u (∥ b)", "relative_intensity": 9, "raman_active": false, "kinetic_energy": "O 83%"}, {"frequency_cm-1": 300, "symmetry": "Ag", "relative_intensity": null, "raman_active": true, "kinetic_energy": "O 74%"}, {"frequency_cm-1": 302, "symmetry": "Ag", "relative_intensity": null, "raman_active": true, "kinetic_energy": "O 66%, Ni 24%"}, {"frequency_cm-1": 302, "symmetry": "B2g", "relative_intensity": null, "raman_active": true, "kinetic_energy": "Ni 46%, Nb 30%, O 23%"}, {"frequency_cm-1": 305, "symmetry": "B1g", "relative_intensity": null, "raman_active": true, "kinetic_energy": "O 63%, Ni 31%"}, {"frequency_cm-1": 307, "symmetry": "Ag", "relative_intensity": null, "raman_active": true, "kinetic_energy": "Nb 57%, O 26%, Ni 16%"}, {"frequency_cm-1": 308, "symmetry": "B3u (∥ a)", "relative_intensity": 5, "raman_active": false, "kinetic_energy": "Ni 48%, O 33%, Nb 19%"}, {"frequency_cm-1": 312, "symmetry": "B3g", "relative_intensity": null, "raman_active": true, "kinetic_energy": "O 47%, Ni 45%"}, {"frequency_cm-1": 318, "symmetry": "B1g", "relative_intensity": null, "raman_active": true, "kinetic_energy": "O 87%"}, {"frequency_cm-1": 320, "symmetry": "B2g", "relative_intensity": null, "raman_active": true, "kinetic_energy": "O 58%, Ni 26%, Nb 16%"}, {"frequency_cm-1": 322, "symmetry": "Au", "relative_intensity": null, "raman_active": false, "kinetic_energy": "Ni 54%, Nb 24%, O 22%"}, {"frequency_cm-1": 324, "symmetry": "B2g", "relative_intensity": null, "raman_active": true, "kinetic_energy": "O 84%"}, {"frequency_cm-1": 327, "symmetry": "B2u (∥ b)", "relative_intensity": 5, "raman_active": false, "kinetic_energy": "O 41%, Nb 30%, Ni 28%"}, {"frequency_cm-1": 328, "symmetry": "B3u (∥ a)", "relative_intensity": 0, "raman_active": false, "kinetic_energy": "O 80%, Ni 19%"}, {"frequency_cm-1": 331, "symmetry": "Au", "relative_intensity": null, "raman_active": false, "kinetic_energy": "O 75%, Ni 21%"}, {"frequency_cm-1": 337, "symmetry": "B3u (∥ a)", "relative_intensity": 2, "raman_active": false, "kinetic_energy": "O 93%"}, {"frequency_cm-1": 339, "symmetry": "B3g", "relative_intensity": null, "raman_active": true, "kinetic_energy": "O 90%"}, {"frequency_cm-1": 340, "symmetry": "Ag", "relative_intensity": null, "raman_active": true, "kinetic_energy": "O 85%"}, {"frequency_cm-1": 342, "symmetry": "B1u (∥ c)", "relative_intensity": 7, "raman_active": false, "kinetic_energy": "O 98%"}, {"frequency_cm-1": 343, "symmetry": "B3g", "relative_intensity": null, "raman_active": true, "kinetic_energy": "O 89%"}, {"frequency_cm-1": 347, "symmetry": "Ag", "relative_intensity": null, "raman_active": true, "kinetic_energy": "O 78%, Ni 17%"}, {"frequency_cm-1": 355, "symmetry": "B1g", "relative_intensity": null, "raman_active": true, "kinetic_energy": "O 89%"}, {"frequency_cm-1": 357, "symmetry": "B1u (∥ c)", "relative_intensity": 27, "raman_active": false, "kinetic_energy": "O 86%"}, {"frequency_cm-1": 358, "symmetry": "B2u (∥ b)", "relative_intensity": 0, "raman_active": false, "kinetic_energy": "O 92%"}, {"frequency_cm-1": 363, "symmetry": "B2u (∥ b)", "relative_intensity": 22, "raman_active": false, "kinetic_energy": "O 60%, Ni 30%"}, {"frequency_cm-1": 365, "symmetry": "B1u (∥ c)", "relative_intensity": 15, "raman_active": false, "kinetic_energy": "O 86%"}, {"frequency_cm-1": 372, "symmetry": "B3u (∥ a)", "relative_intensity": 29, "raman_active": false, "kinetic_energy": "O 91%"}, {"frequency_cm-1": 372, "symmetry": "B1g", "relative_intensity": null, "raman_active": true, "kinetic_energy": "O 95%"}, {"frequency_cm-1": 377, "symmetry": "B2g", "relative_intensity": null, "raman_active": true, "kinetic_energy": "O 88%"}, {"frequency_cm-1": 378, "symmetry": "Au", "relative_intensity": null, "raman_active": false, "kinetic_energy": "O 89%"}, {"frequency_cm-1": 384, "symmetry": "B1u (∥ c)", "relative_intensity": 2, "raman_active": false, "kinetic_energy": "O 92%"}, {"frequency_cm-1": 390, "symmetry": "B3g", "relative_intensity": null, "raman_active": true, "kinetic_energy": "O 93%"}, {"frequency_cm-1": 391, "symmetry": "B1g", "relative_intensity": null, "raman_active": true, "kinetic_energy": "O 92%"}, {"frequency_cm-1": 394, "symmetry": "B2u (∥ b)", "relative_intensity": 37, "raman_active": false, "kinetic_energy": "O 92%"}, {"frequency_cm-1": 394, "symmetry": "Ag", "relative_intensity": null, "raman_active": true, "kinetic_energy": "O 95%"}, {"frequency_cm-1": 396, "symmetry": "B3u (∥ a)", "relative_intensity": 0, "raman_active": false, "kinetic_energy": "O 92%"}, {"frequency_cm-1": 396, "symmetry": "B1g", "relative_intensity": null, "raman_active": true, "kinetic_energy": "O 90%"}, {"frequency_cm-1": 401, "symmetry": "B3g", "relative_intensity": null, "raman_active": true, "kinetic_energy": "O 86%"}, {"frequency_cm-1": 402, "symmetry": "B2g", "relative_intensity": null, "raman_active": true, "kinetic_energy": "O 94%"}, {"frequency_cm-1": 405, "symmetry": "B2u (∥ b)", "relative_intensity": 4, "raman_active": false, "kinetic_energy": "O 91%"}, {"frequency_cm-1": 405, "symmetry": "B3u (∥ a)", "relative_intensity": 52, "raman_active": false, "kinetic_energy": "O 86%"}, {"frequency_cm-1": 407, "symmetry": "Ag", "relative_intensity": null, "raman_active": true, "kinetic_energy": "O 84%"}, {"frequency_cm-1": 410, "symmetry": "Au", "relative_intensity": null, "raman_active": false, "kinetic_energy": "O 86%"}, {"frequency_cm-1": 410, "symmetry": "B1u (∥ c)", "relative_intensity": 0, "raman_active": false, "kinetic_energy": "O 87%"}, {"frequency_cm-1": 416, "symmetry": "B3g", "relative_intensity": null, "raman_active": true, "kinetic_energy": "O 94%"}, {"frequency_cm-1": 417, "symmetry": "B2g", "relative_intensity": null, "raman_active": true, "kinetic_energy": "O 86%"}, {"frequency_cm-1": 420, "symmetry": "Au", "relative_intensity": null, "raman_active": false, "kinetic_energy": "O 88%"}, {"frequency_cm-1": 421, "symmetry": "Ag", "relative_intensity": null, "raman_active": true, "kinetic_energy": "O 84%"}, {"frequency_cm-1": 424, "symmetry": "B2u (∥ b)", "relative_intensity": 3, "raman_active": false, "kinetic_energy": "O 83%, Ni 16%"}, {"frequency_cm-1": 424, "symmetry": "B1u (∥ c)", "relative_intensity": 4, "raman_active": false, "kinetic_energy": "O 85%"}, {"frequency_cm-1": 427, "symmetry": "B3g", "relative_intensity": null, "raman_active": true, "kinetic_energy": "O 87%"}, {"frequency_cm-1": 443, "symmetry": "Ag", "relative_intensity": null, "raman_active": true, "kinetic_energy": "O 91%"}, {"frequency_cm-1": 447, "symmetry": "B2g", "relative_intensity": null, "raman_active": true, "kinetic_energy": "O 91%"}, {"frequency_cm-1": 450, "symmetry": "B1u (∥ c)", "relative_intensity": 14, "raman_active": false, "kinetic_energy": "O 89%"}, {"frequency_cm-1": 450, "symmetry": "B1g", "relative_intensity": null, "raman_active": true, "kinetic_energy": "O 92%"}, {"frequency_cm-1": 451, "symmetry": "Au", "relative_intensity": null, "raman_active": false, "kinetic_energy": "O 93%"}, {"frequency_cm-1": 451, "symmetry": "B2u (∥ b)", "relative_intensity": 36, "raman_active": false, "kinetic_energy": "O 92%"}, {"frequency_cm-1": 454, "symmetry": "B3u (∥ a)", "relative_intensity": 58, "raman_active": false, "kinetic_energy": "O 90%", "motion": "stretches Nb–O"}, {"frequency_cm-1": 455, "symmetry": "B3g", "relative_intensity": null, "raman_active": true, "kinetic_energy": "O 94%", "motion": "stretches Nb–O"}, {"frequency_cm-1": 463, "symmetry": "B1g", "relative_intensity": null, "raman_active": true, "kinetic_energy": "O 90%"}, {"frequency_cm-1": 464, "symmetry": "Au", "relative_intensity": null, "raman_active": false, "kinetic_energy": "O 96%"}, {"frequency_cm-1": 465, "symmetry": "B2g", "relative_intensity": null, "raman_active": true, "kinetic_energy": "O 90%"}, {"frequency_cm-1": 468, "symmetry": "B3u (∥ a)", "relative_intensity": 8, "raman_active": false, "kinetic_energy": "O 96%"}, {"frequency_cm-1": 479, "symmetry": "B3u (∥ a)", "relative_intensity": 8, "raman_active": false, "kinetic_energy": "O 98%"}, {"frequency_cm-1": 485, "symmetry": "B1g", "relative_intensity": null, "raman_active": true, "kinetic_energy": "O 96%"}, {"frequency_cm-1": 498, "symmetry": "Au", "relative_intensity": null, "raman_active": false, "kinetic_energy": "O 95%", "motion": "stretches Nb–O"}, {"frequency_cm-1": 501, "symmetry": "Ag", "relative_intensity": null, "raman_active": true, "kinetic_energy": "O 92%", "motion": "stretches Nb–O"}, {"frequency_cm-1": 518, "symmetry": "B2g", "relative_intensity": null, "raman_active": true, "kinetic_energy": "O 94%", "motion": "stretches Nb–O"}, {"frequency_cm-1": 521, "symmetry": "B2u (∥ b)", "relative_intensity": 37, "raman_active": false, "kinetic_energy": "O 93%", "motion": "stretches Nb–O"}, {"frequency_cm-1": 526, "symmetry": "B1u (∥ c)", "relative_intensity": 0, "raman_active": false, "kinetic_energy": "O 88%", "motion": "stretches Nb–O"}, {"frequency_cm-1": 528, "symmetry": "B3g", "relative_intensity": null, "raman_active": true, "kinetic_energy": "O 84%", "motion": "stretches Nb–O"}, {"frequency_cm-1": 532, "symmetry": "Ag", "relative_intensity": null, "raman_active": true, "kinetic_energy": "O 98%", "motion": "stretches Nb–O"}, {"frequency_cm-1": 534, "symmetry": "B2u (∥ b)", "relative_intensity": 38, "raman_active": false, "kinetic_energy": "O 96%", "motion": "stretches Nb–O"}, {"frequency_cm-1": 562, "symmetry": "B2g", "relative_intensity": null, "raman_active": true, "kinetic_energy": "O 97%"}, {"frequency_cm-1": 562, "symmetry": "Au", "relative_intensity": null, "raman_active": false, "kinetic_energy": "O 98%"}, {"frequency_cm-1": 567, "symmetry": "B3g", "relative_intensity": null, "raman_active": true, "kinetic_energy": "O 95%"}, {"frequency_cm-1": 567, "symmetry": "B3u (∥ a)", "relative_intensity": 0, "raman_active": false, "kinetic_energy": "O 94%", "motion": "stretches Nb–O"}, {"frequency_cm-1": 567, "symmetry": "B1u (∥ c)", "relative_intensity": 0, "raman_active": false, "kinetic_energy": "O 95%"}, {"frequency_cm-1": 580, "symmetry": "B1g", "relative_intensity": null, "raman_active": true, "kinetic_energy": "O 96%"}, {"frequency_cm-1": 589, "symmetry": "B3u (∥ a)", "relative_intensity": 12, "raman_active": false, "kinetic_energy": "O 94%", "motion": "stretches Nb–O"}, {"frequency_cm-1": 602, "symmetry": "Au", "relative_intensity": null, "raman_active": false, "kinetic_energy": "O 92%", "motion": "stretches Nb–O"}, {"frequency_cm-1": 625, "symmetry": "B1g", "relative_intensity": null, "raman_active": true, "kinetic_energy": "O 91%", "motion": "stretches Nb–O"}, {"frequency_cm-1": 639, "symmetry": "B1u (∥ c)", "relative_intensity": 100, "raman_active": false, "kinetic_energy": "O 90%", "motion": "stretches Nb–O"}, {"frequency_cm-1": 640, "symmetry": "Ag", "relative_intensity": null, "raman_active": true, "kinetic_energy": "O 89%", "motion": "stretches Nb–O"}, {"frequency_cm-1": 641, "symmetry": "B2g", "relative_intensity": null, "raman_active": true, "kinetic_energy": "O 92%", "motion": "stretches Nb–O"}, {"frequency_cm-1": 650, "symmetry": "B2u (∥ b)", "relative_intensity": 19, "raman_active": false, "kinetic_energy": "O 89%", "motion": "stretches Nb–O"}, {"frequency_cm-1": 656, "symmetry": "B3u (∥ a)", "relative_intensity": 16, "raman_active": false, "kinetic_energy": "O 90%", "motion": "stretches Nb–O"}, {"frequency_cm-1": 660, "symmetry": "B3g", "relative_intensity": null, "raman_active": true, "kinetic_energy": "O 88%", "motion": "stretches Nb–O"}, {"frequency_cm-1": 667, "symmetry": "Au", "relative_intensity": null, "raman_active": false, "kinetic_energy": "O 90%", "motion": "stretches Nb–O"}, {"frequency_cm-1": 679, "symmetry": "B1g", "relative_intensity": null, "raman_active": true, "kinetic_energy": "O 90%", "motion": "stretches Nb–O"}, {"frequency_cm-1": 683, "symmetry": "B2g", "relative_intensity": null, "raman_active": true, "kinetic_energy": "O 89%", "motion": "stretches Nb–O"}, {"frequency_cm-1": 697, "symmetry": "Ag", "relative_intensity": null, "raman_active": true, "kinetic_energy": "O 93%", "motion": "stretches Nb–O"}, {"frequency_cm-1": 700, "symmetry": "B1u (∥ c)", "relative_intensity": 7, "raman_active": false, "kinetic_energy": "O 93%", "motion": "stretches Nb–O"}, {"frequency_cm-1": 717, "symmetry": "B2u (∥ b)", "relative_intensity": 29, "raman_active": false, "kinetic_energy": "O 95%", "motion": "stretches Nb–O"}, {"frequency_cm-1": 740, "symmetry": "B3g", "relative_intensity": null, "raman_active": true, "kinetic_energy": "O 89%", "motion": "stretches Nb–O"}, {"frequency_cm-1": 786, "symmetry": "B1g", "relative_intensity": null, "raman_active": true, "kinetic_energy": "O 96%", "motion": "stretches Nb–O"}, {"frequency_cm-1": 786, "symmetry": "B3u (∥ a)", "relative_intensity": 37, "raman_active": false, "kinetic_energy": "O 95%", "motion": "stretches Nb–O"}, {"frequency_cm-1": 811, "symmetry": "Au", "relative_intensity": null, "raman_active": false, "kinetic_energy": "O 93%", "motion": "stretches Nb–O"}, {"frequency_cm-1": 811, "symmetry": "B2g", "relative_intensity": null, "raman_active": true, "kinetic_energy": "O 93%", "motion": "stretches Nb–O"}, {"frequency_cm-1": 822, "symmetry": "B1u (∥ c)", "relative_intensity": 21, "raman_active": false, "kinetic_energy": "O 90%", "motion": "stretches Nb–O"}, {"frequency_cm-1": 827, "symmetry": "B3g", "relative_intensity": null, "raman_active": true, "kinetic_energy": "O 90%", "motion": "stretches Nb–O"}, {"frequency_cm-1": 828, "symmetry": "Ag", "relative_intensity": null, "raman_active": true, "kinetic_energy": "O 91%", "motion": "stretches Nb–O"}, {"frequency_cm-1": 855, "symmetry": "B2u (∥ b)", "relative_intensity": 8, "raman_active": false, "kinetic_energy": "O 88%", "motion": "stretches Nb–O"}]}, "structure": {"cell": {"a": 8.734, "b": 5.078, "c": 14.343}, "sites": [["Ni", "8d", 0.1638, -0.004, 0.187], ["Ni", "8d", 0.1649, 0.0067, 0.502], ["Nb", "8d", 0.0303, 0.5041, 0.8551], ["O", "4c", 0, 0.785, 0.25], ["O", "8d", 0.0048, 0.1652, 0.0856], ["O", "8d", 0.1491, 0.348, 0.2512], ["O", "8d", 0.1654, 0.3338, 0.5967], ["O", "8d", 0.1698, 0.3288, 0.9274]], "relaxed_in": "r²SCAN+U (U = 2.4 eV on Ni)", "starting_structure": "a measured one from the Crystallography Open Database"}, "ground_state": {"method": "r²SCAN+U", "program": "dft", "energy_above_hull_meV_per_atom": 12, "magnetic_order": "ferrimagnetic"}, "notes_on_the_results": {"notes": ["The Born charges, as means over directions and each element's atoms, are 2.29 for Ni, 5.83 for Nb and −2.31 for O. A line's dipole needn't follow from the mean Born charges, since their principal values run from 1.76 to 2.83 for Ni and from −4.12 to −1.07 for O.", "The remaining notes are on the crystal's structure and ground state.", "Its opposed Ni moments are equal, as in an antiferromagnet, and it counts as ferrimagnetic only because no symmetry relates their sites."]}, "run_times": {"this_property": ["r²SCAN+U finite-difference Γ-point phonons with their ground state (60 atoms, 30 k-points, spin-polarised): 2.4 h on 16 vCPUs (AMD EPYC).", "r²SCAN+U single point with Berry-phase polarisation, 46 runs (60 atoms, 48 k-points, spin-polarised): 12 to 37 min each on 16 vCPUs (AMD EPYC), summing to 16 h.", "HSE06 single point (60 atoms, 8 k-points, spin-polarised): 2.7 min on 16 vCPUs (AMD EPYC).", "HSE06 DFPT permittivity and Born charges with their ground state (60 atoms, 8 k-points, spin-polarised): 98 min on 32 vCPUs (AMD EPYC).", "Together these used 346 vCPU-hours."]}}